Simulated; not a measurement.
{"series": "the step X–H → bare X + H in a nearby bond (X is the site's own atom), at the dangling bonds in a stack of SiO₂ on strained Si₀.₇₅Ge₀.₂₅(001)", "what_changes": "the site", "about": "These values are gathered from the members' own records, and the series may have further members that aren't given here. A pair of members is compared in the methods that have both. The methods disagree on it if two put it in opposite orders, each by more than any stated margin, and it's otherwise too close to tell if one is within that margin. Signs are counted likewise. A percentage is null where the mean size is within the margin. Agreement between methods doesn't show that they're right.", "quantities": [{"quantity": "the barrier from the start, in eV", "methods_and_checks": ["Plane-wave PAW DFT, with waves that fade out about a cutoff of 510 eV and end at 561, the one k-point (¼, ¼, ¼) and 0.01 eV of Gaussian smearing. A learned potential proposed each route, and r²SCAN and HSE06 each relaxed its ends and its elastic band, unless a member's note says otherwise. The other hybrids are single points on HSE06's path, and the other functionals on r²SCAN's. Each member has its own lowest route, so the partner atoms can differ, as well as what the series changes. A route has a start and an end. Each is this route's own local minimum, with the reactants or the products side by side, and their lowest form can lie well under it. Against 10 measured activation energies of H₂'s reaction with dangling bonds and of the H's loss, with zero-point terms, HSE06 was 0.35 eV off on average (16% of their size). That missed our marks, but beat predicting no change between like cases. The others' mean misses were: HISS 0.36 eV (17%), r²SCAN 0.39 eV (18%). At the Si and Ge of a channel, its barriers counted from H₂ in the gas were on average 0.33 eV too low (21%), and its energies to free an H atom 0.48 eV too high (18%). Some of the measured barriers count from H₂ dissolved in the oxide, which could move that first error by 0.1 eV (6%) either way. Those are all in Si, SiGe, SiC or SiO₂, and no other material's, passivant's or step's energy was checked. On SiO₂ on strained Si₀.₇₅Ge₀.₂₅(001): The disorder of so small a cell leaves a built-in field of about 0.5 V/nm in the film, in HSE06, which shifts its levels with depth. The alloy's order has two planes of pure Si and two of half Ge in turn, which a trend with depth will follow. The three planes beside interface 2 have no Ge."], "members": [{"member": "a dangling bond on Si, backed by three Si, at H110, 0.8 Å into the Si₀.₇₅Ge₀.₂₅ from interface 2, strained Si₀.₇₅Ge₀.₂₅(001) under SiO₂", "note": "In HSE06 the path passes a well of at least 0.30 eV, so it is more than one step, and only one of its tops was climbed. In r²SCAN another route's end, with the products placed otherwise, lies 0.17 eV under this one's, so the barrier from there is that much higher.", "HSE06": 2.46, "HISS": 2.74, "r²SCAN": 2.34, "RPBE": 2.19}, {"member": "a dangling bond on Si, backed by two Si and one Ge (a centre of the Pb family), at H106, 0.9 Å into the Si₀.₇₅Ge₀.₂₅ from interface 1, strained Si₀.₇₅Ge₀.₂₅(001) under SiO₂", "note": "In HSE06 the path passes a well of at least 0.43 eV, so it is more than one step, and only one of its tops was climbed. In r²SCAN the path passes a well of at least 0.40 eV, so it is more than one step, and only one of its tops was climbed. In r²SCAN another route's end, with the products placed otherwise, lies 0.17 eV under this one's, so the barrier from there is that much higher.", "HSE06": 2.57, "HISS": 2.85, "r²SCAN": 2.48, "RPBE": 2.32}, {"member": "a dangling bond on Si, backed by two Si and one Ge (a model of the Pb1 centre), at H109, 1.0 Å into the Si₀.₇₅Ge₀.₂₅ from interface 1, strained Si₀.₇₅Ge₀.₂₅(001) under SiO₂", "HSE06": 2.67, "HISS": 2.94, "r²SCAN": 2.59, "RPBE": 2.42}, {"member": "a dangling bond on Si, backed by two Si and one O, at H111, 0.7 Å into the Si₀.₇₅Ge₀.₂₅ from interface 2, strained Si₀.₇₅Ge₀.₂₅(001) under SiO₂", "HSE06": 2.94, "HISS": 3.24, "r²SCAN": 2.86, "RPBE": 2.65}], "agreement": {"margin": 0.05, "all methods": {"on_each_member's_sign": {"agree": 4, "disagree": 0}, "on_each_pair's_order": {"agree": 6, "disagree": 0}}, "HISS against HSE06": {"on_each_member's_sign": {"agree": 4, "disagree": 0}, "on_each_pair's_order": {"agree": 6, "disagree": 0}, "mean_difference": 0.283, "mean_absolute_difference_as_percent_of_the_mean_size": 10.6, "mean_absolute_difference_in_changes_between_members_as_percent_of_their_mean_size": 5.8}, "r²SCAN against HSE06": {"on_each_member's_sign": {"agree": 4, "disagree": 0}, "on_each_pair's_order": {"agree": 6, "disagree": 0}, "mean_difference": -0.0925, "mean_absolute_difference_as_percent_of_the_mean_size": 3.5, "mean_absolute_difference_in_changes_between_members_as_percent_of_their_mean_size": 8.4}, "RPBE against HSE06": {"on_each_member's_sign": {"agree": 4, "disagree": 0}, "on_each_pair's_order": {"agree": 6, "disagree": 0}, "mean_difference": -0.265, "mean_absolute_difference_as_percent_of_the_mean_size": 10.0, "mean_absolute_difference_in_changes_between_members_as_percent_of_their_mean_size": 9.1}}}, {"quantity": "the reverse barrier, in eV", "methods_and_checks": ["Plane-wave PAW DFT, with waves that fade out about a cutoff of 510 eV and end at 561, the one k-point (¼, ¼, ¼) and 0.01 eV of Gaussian smearing. A learned potential proposed each route, and r²SCAN and HSE06 each relaxed its ends and its elastic band, unless a member's note says otherwise. The other hybrids are single points on HSE06's path, and the other functionals on r²SCAN's. Each member has its own lowest route, so the partner atoms can differ, as well as what the series changes. A route has a start and an end. Each is this route's own local minimum, with the reactants or the products side by side, and their lowest form can lie well under it. Against 10 measured activation energies of H₂'s reaction with dangling bonds and of the H's loss, with zero-point terms, HSE06 was 0.35 eV off on average (16% of their size). That missed our marks, but beat predicting no change between like cases. The others' mean misses were: HISS 0.36 eV (17%), r²SCAN 0.39 eV (18%). At the Si and Ge of a channel, its barriers counted from H₂ in the gas were on average 0.33 eV too low (21%), and its energies to free an H atom 0.48 eV too high (18%). Some of the measured barriers count from H₂ dissolved in the oxide, which could move that first error by 0.1 eV (6%) either way. Those are all in Si, SiGe, SiC or SiO₂, and no other material's, passivant's or step's energy was checked. On SiO₂ on strained Si₀.₇₅Ge₀.₂₅(001): The disorder of so small a cell leaves a built-in field of about 0.5 V/nm in the film, in HSE06, which shifts its levels with depth. The alloy's order has two planes of pure Si and two of half Ge in turn, which a trend with depth will follow. The three planes beside interface 2 have no Ge."], "members": [{"member": "a dangling bond on Si, backed by three Si, at H110, 0.8 Å into the Si₀.₇₅Ge₀.₂₅ from interface 2, strained Si₀.₇₅Ge₀.₂₅(001) under SiO₂", "note": "In HSE06 the path passes a well of at least 0.30 eV, so it is more than one step, and only one of its tops was climbed. In r²SCAN another route's end, with the products placed otherwise, lies 0.17 eV under this one's, so the barrier from there is that much higher.", "HSE06": 0.54, "HISS": 0.65, "r²SCAN": 0.5, "RPBE": 0.46}, {"member": "a dangling bond on Si, backed by two Si and one Ge (a centre of the Pb family), at H106, 0.9 Å into the Si₀.₇₅Ge₀.₂₅ from interface 1, strained Si₀.₇₅Ge₀.₂₅(001) under SiO₂", "note": "In HSE06 the path passes a well of at least 0.43 eV, so it is more than one step, and only one of its tops was climbed. In r²SCAN the path passes a well of at least 0.40 eV, so it is more than one step, and only one of its tops was climbed. In r²SCAN another route's end, with the products placed otherwise, lies 0.17 eV under this one's, so the barrier from there is that much higher.", "HSE06": 0.56, "HISS": 0.67, "r²SCAN": 0.55, "RPBE": 0.48}, {"member": "a dangling bond on Si, backed by two Si and one Ge (a model of the Pb1 centre), at H109, 1.0 Å into the Si₀.₇₅Ge₀.₂₅ from interface 1, strained Si₀.₇₅Ge₀.₂₅(001) under SiO₂", "HSE06": 0.63, "HISS": 0.74, "r²SCAN": 0.62, "RPBE": 0.54}, {"member": "a dangling bond on Si, backed by two Si and one O, at H111, 0.7 Å into the Si₀.₇₅Ge₀.₂₅ from interface 2, strained Si₀.₇₅Ge₀.₂₅(001) under SiO₂", "HSE06": 0.76, "HISS": 0.84, "r²SCAN": 0.75, "RPBE": 0.68}], "agreement": {"margin": 0.05, "all methods": {"on_each_member's_sign": {"agree": 4, "disagree": 0}, "on_each_pair's_order": {"agree": 5, "disagree": 0, "too_close_to_tell": 1}}, "HISS against HSE06": {"on_each_member's_sign": {"agree": 4, "disagree": 0}, "on_each_pair's_order": {"agree": 5, "disagree": 0, "too_close_to_tell": 1}, "mean_difference": 0.102, "mean_absolute_difference_as_percent_of_the_mean_size": 16.5, "mean_absolute_difference_in_changes_between_members_as_percent_of_their_mean_size": 12.3}, "r²SCAN against HSE06": {"on_each_member's_sign": {"agree": 4, "disagree": 0}, "on_each_pair's_order": {"agree": 5, "disagree": 0, "too_close_to_tell": 1}, "mean_difference": -0.0175, "mean_absolute_difference_as_percent_of_the_mean_size": 2.8, "mean_absolute_difference_in_changes_between_members_as_percent_of_their_mean_size": 12.3}, "RPBE against HSE06": {"on_each_member's_sign": {"agree": 4, "disagree": 0}, "on_each_pair's_order": {"agree": 5, "disagree": 0, "too_close_to_tell": 1}, "mean_difference": -0.0825, "mean_absolute_difference_as_percent_of_the_mean_size": 13.3, "mean_absolute_difference_in_changes_between_members_as_percent_of_their_mean_size": 4.1}}}, {"quantity": "the reaction energy, in eV", "methods_and_checks": ["Plane-wave PAW DFT, with waves that fade out about a cutoff of 510 eV and end at 561, the one k-point (¼, ¼, ¼) and 0.01 eV of Gaussian smearing. A learned potential proposed each route, and r²SCAN and HSE06 each relaxed its ends and its elastic band, unless a member's note says otherwise. The other hybrids are single points on HSE06's path, and the other functionals on r²SCAN's. Each member has its own lowest route, so the partner atoms can differ, as well as what the series changes. A route has a start and an end. Each is this route's own local minimum, with the reactants or the products side by side, and their lowest form can lie well under it. Against 10 measured activation energies of H₂'s reaction with dangling bonds and of the H's loss, with zero-point terms, HSE06 was 0.35 eV off on average (16% of their size). That missed our marks, but beat predicting no change between like cases. The others' mean misses were: HISS 0.36 eV (17%), r²SCAN 0.39 eV (18%). At the Si and Ge of a channel, its barriers counted from H₂ in the gas were on average 0.33 eV too low (21%), and its energies to free an H atom 0.48 eV too high (18%). Some of the measured barriers count from H₂ dissolved in the oxide, which could move that first error by 0.1 eV (6%) either way. Those are all in Si, SiGe, SiC or SiO₂, and no other material's, passivant's or step's energy was checked. On SiO₂ on strained Si₀.₇₅Ge₀.₂₅(001): The disorder of so small a cell leaves a built-in field of about 0.5 V/nm in the film, in HSE06, which shifts its levels with depth. The alloy's order has two planes of pure Si and two of half Ge in turn, which a trend with depth will follow. The three planes beside interface 2 have no Ge."], "members": [{"member": "a dangling bond on Si, backed by three Si, at H110, 0.8 Å into the Si₀.₇₅Ge₀.₂₅ from interface 2, strained Si₀.₇₅Ge₀.₂₅(001) under SiO₂", "note": "In HSE06 the path passes a well of at least 0.30 eV, so it is more than one step, and only one of its tops was climbed. In r²SCAN another route's end, with the products placed otherwise, lies 0.17 eV under this one's, so the barrier from there is that much higher.", "HSE06": 1.91, "HISS": 2.1, "r²SCAN": 1.84, "RPBE": 1.73}, {"member": "a dangling bond on Si, backed by two Si and one Ge (a centre of the Pb family), at H106, 0.9 Å into the Si₀.₇₅Ge₀.₂₅ from interface 1, strained Si₀.₇₅Ge₀.₂₅(001) under SiO₂", "note": "In HSE06 the path passes a well of at least 0.43 eV, so it is more than one step, and only one of its tops was climbed. In r²SCAN the path passes a well of at least 0.40 eV, so it is more than one step, and only one of its tops was climbed. In r²SCAN another route's end, with the products placed otherwise, lies 0.17 eV under this one's, so the barrier from there is that much higher.", "HSE06": 2.0, "HISS": 2.18, "r²SCAN": 1.93, "RPBE": 1.84}, {"member": "a dangling bond on Si, backed by two Si and one Ge (a model of the Pb1 centre), at H109, 1.0 Å into the Si₀.₇₅Ge₀.₂₅ from interface 1, strained Si₀.₇₅Ge₀.₂₅(001) under SiO₂", "HSE06": 2.04, "HISS": 2.2, "r²SCAN": 1.98, "RPBE": 1.89}, {"member": "a dangling bond on Si, backed by two Si and one O, at H111, 0.7 Å into the Si₀.₇₅Ge₀.₂₅ from interface 2, strained Si₀.₇₅Ge₀.₂₅(001) under SiO₂", "HSE06": 2.18, "HISS": 2.4, "r²SCAN": 2.1, "RPBE": 1.97}], "agreement": {"margin": 0.05, "all methods": {"on_each_member's_sign": {"agree": 4, "disagree": 0}, "on_each_pair's_order": {"agree": 5, "disagree": 0, "too_close_to_tell": 1}}, "HISS against HSE06": {"on_each_member's_sign": {"agree": 4, "disagree": 0}, "on_each_pair's_order": {"agree": 5, "disagree": 0, "too_close_to_tell": 1}, "mean_difference": 0.188, "mean_absolute_difference_as_percent_of_the_mean_size": 9.2, "mean_absolute_difference_in_changes_between_members_as_percent_of_their_mean_size": 22.4}, "r²SCAN against HSE06": {"on_each_member's_sign": {"agree": 4, "disagree": 0}, "on_each_pair's_order": {"agree": 5, "disagree": 0, "too_close_to_tell": 1}, "mean_difference": -0.07, "mean_absolute_difference_as_percent_of_the_mean_size": 3.4, "mean_absolute_difference_in_changes_between_members_as_percent_of_their_mean_size": 7.1}, "RPBE against HSE06": {"on_each_member's_sign": {"agree": 4, "disagree": 0}, "on_each_pair's_order": {"agree": 5, "disagree": 0, "too_close_to_tell": 1}, "mean_difference": -0.175, "mean_absolute_difference_as_percent_of_the_mean_size": 8.6, "mean_absolute_difference_in_changes_between_members_as_percent_of_their_mean_size": 23.5}}}, {"quantity": "the top's height over the separated reactants, with the site neutral, any molecule in the gas and any carrier at the band edge of Si₀.₇₅Ge₀.₂₅, in eV", "methods_and_checks": ["Plane-wave PAW DFT, with waves that fade out about a cutoff of 510 eV and end at 561, the one k-point (¼, ¼, ¼) and 0.01 eV of Gaussian smearing. A learned potential proposed each route, and r²SCAN and HSE06 each relaxed its ends and its elastic band, unless a member's note says otherwise. The other hybrids are single points on HSE06's path, and the other functionals on r²SCAN's. Each member has its own lowest route, so the partner atoms can differ, as well as what the series changes. A route has a start and an end. Each is this route's own local minimum, with the reactants or the products side by side, and their lowest form can lie well under it. Against 10 measured activation energies of H₂'s reaction with dangling bonds and of the H's loss, with zero-point terms, HSE06 was 0.35 eV off on average (16% of their size). That missed our marks, but beat predicting no change between like cases. The others' mean misses were: HISS 0.36 eV (17%), r²SCAN 0.39 eV (18%). At the Si and Ge of a channel, its barriers counted from H₂ in the gas were on average 0.33 eV too low (21%), and its energies to free an H atom 0.48 eV too high (18%). Some of the measured barriers count from H₂ dissolved in the oxide, which could move that first error by 0.1 eV (6%) either way. Those are all in Si, SiGe, SiC or SiO₂, and no other material's, passivant's or step's energy was checked. On SiO₂ on strained Si₀.₇₅Ge₀.₂₅(001): The disorder of so small a cell leaves a built-in field of about 0.5 V/nm in the film, in HSE06, which shifts its levels with depth. The alloy's order has two planes of pure Si and two of half Ge in turn, which a trend with depth will follow. The three planes beside interface 2 have no Ge."], "members": [{"member": "a dangling bond on Si, backed by three Si, at H110, 0.8 Å into the Si₀.₇₅Ge₀.₂₅ from interface 2, strained Si₀.₇₅Ge₀.₂₅(001) under SiO₂", "note": "In HSE06 the path passes a well of at least 0.30 eV, so it is more than one step, and only one of its tops was climbed. In r²SCAN another route's end, with the products placed otherwise, lies 0.17 eV under this one's, so the barrier from there is that much higher.", "HSE06": 2.46, "HISS": 2.74, "r²SCAN": 2.34, "RPBE": 2.18}, {"member": "a dangling bond on Si, backed by two Si and one Ge (a centre of the Pb family), at H106, 0.9 Å into the Si₀.₇₅Ge₀.₂₅ from interface 1, strained Si₀.₇₅Ge₀.₂₅(001) under SiO₂", "note": "In HSE06 the path passes a well of at least 0.43 eV, so it is more than one step, and only one of its tops was climbed. In r²SCAN the path passes a well of at least 0.40 eV, so it is more than one step, and only one of its tops was climbed. In r²SCAN another route's end, with the products placed otherwise, lies 0.17 eV under this one's, so the barrier from there is that much higher.", "HSE06": 2.57, "HISS": 2.85, "r²SCAN": 2.48, "RPBE": 2.32}, {"member": "a dangling bond on Si, backed by two Si and one Ge (a model of the Pb1 centre), at H109, 1.0 Å into the Si₀.₇₅Ge₀.₂₅ from interface 1, strained Si₀.₇₅Ge₀.₂₅(001) under SiO₂", "HSE06": 2.67, "HISS": 2.94, "r²SCAN": 2.59, "RPBE": 2.42}, {"member": "a dangling bond on Si, backed by two Si and one O, at H111, 0.7 Å into the Si₀.₇₅Ge₀.₂₅ from interface 2, strained Si₀.₇₅Ge₀.₂₅(001) under SiO₂", "HSE06": 2.94, "HISS": 3.24, "r²SCAN": 2.86, "RPBE": 2.65}], "agreement": {"margin": 0.05, "all methods": {"on_each_member's_sign": {"agree": 4, "disagree": 0}, "on_each_pair's_order": {"agree": 6, "disagree": 0}}, "HISS against HSE06": {"on_each_member's_sign": {"agree": 4, "disagree": 0}, "on_each_pair's_order": {"agree": 6, "disagree": 0}, "mean_difference": 0.283, "mean_absolute_difference_as_percent_of_the_mean_size": 10.6, "mean_absolute_difference_in_changes_between_members_as_percent_of_their_mean_size": 5.8}, "r²SCAN against HSE06": {"on_each_member's_sign": {"agree": 4, "disagree": 0}, "on_each_pair's_order": {"agree": 6, "disagree": 0}, "mean_difference": -0.0925, "mean_absolute_difference_as_percent_of_the_mean_size": 3.5, "mean_absolute_difference_in_changes_between_members_as_percent_of_their_mean_size": 8.4}, "RPBE against HSE06": {"on_each_member's_sign": {"agree": 4, "disagree": 0}, "on_each_pair's_order": {"agree": 6, "disagree": 0}, "mean_difference": -0.267, "mean_absolute_difference_as_percent_of_the_mean_size": 10.1, "mean_absolute_difference_in_changes_between_members_as_percent_of_their_mean_size": 9.7}}}]}